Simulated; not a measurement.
{"formula": "LiCrHfS4", "space_group": "Imma", "property": "magnetocrystalline anisotropy and orbital moments", "method": {"name": "r²SCAN with spin–orbit coupling, in the projected form, by second variation, without the spins' canting", "program": "dft", "known_error": "On insulators with first-row d³ or high-spin d⁵ ions in our tests, it missed the measured anisotropy by up to 0.35 meV per magnetic atom. On eight of those in the DFT code, second variation missed by up to 0.13 meV, which was half of that crystal's measured value, and gave the wrong sign for one with a tiny anisotropy. r²SCAN has no unique form for spins that can tilt. On 60 random magnets with small cells, in the DFT code but with older PAW data and coarser k-meshes, the spin–orbit part in its multicollinear form, which we trust less, differed from the projected form's by a median of 21%, and had the other sign for 6."}, "notes": ["With so heavy an element, second variation can be a third off a self-consistent result.", "The anisotropy is for 0 K, and includes the dipolar energy. We haven't tested the orbital moments against measurements.", "An element's sites are numbered as they come in the structure.", "The remaining notes are on the crystal's structure and ground state.", "r²SCAN can choose the wrong magnetic order, or give one to a crystal that really has none."], "caution": "Some of these results are doubtful; see the notes after them.", "structure": {"cell": {"a": 7.257, "b": 7.384, "c": 10.22}, "sites": [["Li", "4e", 0, 0.25, 0.633], ["Cr", "4c", 0.25, 0.25, 0.25], ["Hf", "4a", 0, 0, 0], ["S", "8h", 0, 0.0285, 0.2472], ["S", "8i", 0.241, 0.25, 0.01]], "relaxed_in": "r²SCAN", "starting_structure": "a calculated one from the Alexandria database"}, "values": {"anisotropy_constant_MJ_per_m3": 0.0057, "anisotropy_energy_meV_per_magnetic_atom": 0.0049, "easy_axis": "b", "hard_axis": "c", "direction_is_clear_of_the_known_error": false, "orbital_moments_μB": {"spins along b": {"Cr": -0.018}, "spins along a": {"Cr": -0.017}}}, "ground_state": {"method": "r²SCAN", "program": "dft", "energy_above_hull_meV_per_atom": 3, "magnetic_order": "antiferromagnetic"}, "notes_on_the_results": {"notes": ["In the calculated order, spins are parallel out to 3.63 Å, and opposed in all of the Cr–Cr pairs at 6.30 Å and in none at 7.26 Å. The real crystal's pattern can be another.", "Spin–orbit coupling is added to the collinear state by second variation. In r²SCAN the spin moments within atomic spheres are Cr ±2.77, S1 ±0.04 μB. Without spin–orbit coupling, and on a rough k-mesh, the gap is about 1.6 eV.", "The easiest direction comes out as b. Spins along a cost 0.0049 meV per magnetic atom more, and along c, the hardest, 0.0320. The barrier between the first two is K = 0.0057 MJ/m³, to within about 0.0002 from the k-points and their smearing. K is less than semilocal functionals usually miss by in an insulator, so which direction is easier isn't settled.", "In meV per magnetic atom, the energy along a less that along b is made of +0.0348 from spin–orbit coupling in second variation and −0.0299 from the dipolar fields between the atoms (without a sample's shape). Half the change in each element's spin–orbit energy is Li +0.0000, Cr +0.0144, Hf +0.0172, S +0.0032. That splits what two elements cause together equally between them, and would add up to the first part if second order were exact.", "Orbital moments are means over a site's atoms, projected on orthogonalised (Löwdin) atomic orbitals, in second variation, and positive where parallel to the atom's spin.", "The dipolar part is summed over the spin density of the run without spin–orbit coupling. It leaves out each atom's field on itself, taking an atom to be all the points that lie nearest to it. With touching spheres as the atoms, it would be −0.0283 meV per magnetic atom, in place of −0.0299.", "In its projected form, r²SCAN sees the spin density only along the direction that is being tested, so a tilt of the spins away from that direction has no exchange field. Symmetry lets the spins cant when they lie along some of these directions. The projected form leaves out the energy of that canting, which can exceed the whole anisotropy, and reverse its sign. Second variation in the multicollinear form, which includes canting but can also give an ion a false anisotropy, above all one of spin ½, would make the whole energy along a less that along b +0.0073 meV per magnetic atom, in place of +0.0049.", "The finest k-mesh has 192 points, with a smearing of 0.05 eV. The directions are compared by their free energies at that smearing. The PAW data and the cutoff, of 528 eV, are the defaults of the DFT code.", "The remaining notes are on the crystal's structure and ground state.", "Without a U, the gap in r²SCAN of a compound with moments on an open d shell can be several times too narrow."]}, "run_times": {"this_property": ["r²SCAN single point (28 atoms, 24 k-points, spin-polarised): 99 s on 8 vCPUs (Intel Xeon).", "NumPy and SciPy, dipolar sum over the spin density: 41 s on 8 vCPUs (Intel Xeon).", "r²SCAN single point with force-theorem magnetic anisotropy, continued from the converged state, 3 runs (28 atoms, 24 k-points, spin-polarised): from 2.5 min to 8.8 min (192-point k-mesh for the non-self-consistent bands) on 8 vCPUs (Intel Xeon), summing to 17 min.", "Together these used 2.5 vCPU-hours."]}}